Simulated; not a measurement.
{"material": "TaIr₃ on CdS(0001)", "family": "metallic compounds on III–V and II–VI semiconductors", "design": {"semiconductor": "CdS", "face": "(0001)", "contact": "TaIr3"}, "name": "TaIr₃ on CdS(0001)", "semiconductor": "CdS", "semiconductor_face": "(0001)", "contact": "TaIr3", "contact_structure": "relaxed from COD 1538001", "contact_space_group": "Pm-3m", "spin": "none, so any magnetic order is left out", "terminating_element": null, "segregated_element": null, "method": "Periodic cells of alternating semiconductor and contact, each with two interfaces and its own orientation of the contact, which takes the strain. The learned potential PET-MAD chose each cell's endings and arrangement. Our DFT code then relaxed all but the semiconductor's middle in r²SCAN (PAW, 480 eV). A barrier joins r²SCAN's Fermi level to the bulk's HSE06 band edges through the electrostatic potential in that middle, with spin–orbit coupling in the valence edge. It is the named face's, and the interface energy is the mean of that face's and the opposite one's. The interface energy is against the bulk semiconductor and the strained contact, whose strain energy is the learned potential's, at the chemical potentials given, which are in the middle of any range that is left free, and against the pure element for any added atoms. That with no reservoir has each cell at the potentials that favour it least, of those that the two crystals allow. A relaxation has settled once its forces are under 0.12 eV/Å and the next step promises under 0.03 eV, or once they are under 0.35 eV/Å and two steps have gained under 0.03 eV.", "check_against_measurements": {"summary": "This method failed its comparison with measurements on such contacts. Against 47 published barriers of cleanly laid contacts on III–V crystals, nearly all pure metals and two on an antimony-covered face, it was 0.30 eV off (root mean square), and 0.19 eV too low on average. The difference between two contacts on one crystal was 0.22 eV off, which is worse than the 0.17 eV of predicting none, though the difference between two semiconductors under one metal did beat that. These compounds, the ordered alloys and interface energies are unchecked. So these values are this method's, and aren't known to be a real contact's.", "properties": {}}, "notes": ["with one cell, the barrier is that of the arrangement found, and another search could give a different one", "on this polar face the barrier is rough, as the potential's slope in the semiconductor's middle is followed in a straight line to the face", "every interface is clean and at 0 K; the search lets the outer 3 to 4 Å of each crystal mix, which for a reactive metal can take up most or all of the contact, as that may be only 11 Å thick", "the search is short and can miss the lowest arrangement, and the barriers have no image lowering or band bending", "the k-mesh is shifted to leave out the zone's centre, so states at a band's very edge aren't sampled; a negative barrier means that the Fermi level lies in the band, and its size is rough", "VASP supplied the band edges' small steps from the k-mesh to the true extrema, and the spin–orbit shift", "the search could add or remove outer atoms, so the element that meets the contact needn't be the one that usually ends this face", "the comparison with measurements above has no II–VI crystal; in a separate one, electron barriers on ZnS, ZnTe and CdTe were nearly 0.4 eV too low"], "caution": "Some of these results are doubtful; see the notes after them.", "electron_barrier_eV": 0.14, "hole_barrier_eV": 2.03, "hse06_band_gap_eV": 2.16, "interface_energy_J_per_m2": 1.34, "interface_energy_with_no_reservoir_J_per_m2": 1.89, "values_are": "means over the cells", "cells_without_a_result": 0, "barrier_standard_error_eV": 0.14, "barrier_standard_error_is": "from the 0.14 eV by which such a contact's cells usually scatter", "chemical_potentials_against_the_elements_eV": {"Cd": -0.81, "S": -0.81, "Ta": -1.5, "Ir": -0.5}, "cells": [{"contact_face": "(111)", "contact_strains_percent": [0.1, 0.1], "area_angstrom2": 105.4, "formula": "Cd47Ir72S56Ta24", "electron_barrier_eV": 0.14, "hole_barrier_eV": 2.03, "interface_energy_J_per_m2": 1.34, "rough_electron_barrier_at_the_opposite_face_eV": 0.67, "k_mesh": [4, 4, 1], "largest_force_eV_per_angstrom": 0.063, "relaxation_settled": true, "thickest_mixed_layer_angstrom": 0.0, "contact_atoms": 96, "contact_atoms_over_3.6_angstrom_from_the_semiconductors": 64, "structure_from_the_learned_potential": {"lattice_angstrom": [[-2.085, 10.835, 0.0], [-8.341, -7.223, 0.0], [-0.439, -1.986, 38.106]], "species": ["Ta", "Ta", "Ta", "Ta", "Ir", "Ir", "Ir", "Ir", "Ir", "Ir", "Ir", "Ir", "Ir", "Ir", "Ir", "Ir", "Ir", "Ir", "Ir", "Ir", "Ir", "Ir", "Ir", "Ir", "Ir", "Ta", "Ir", "Ta", "Ir", "Ir", "Ta", "Ta", "S", "S", "S", "S", "S", "S", "Cd", "Cd", "Cd", "Cd", "Cd", "S", "S", "S", "S", "S", "S", "S", "Cd", "Cd", "Cd", "Cd", "Cd", "Cd", "Cd", "S", "S", "S", "S", "S", "S", "S", "Cd", "Cd", "Cd", "Cd", "Cd", "Cd", "Cd", "S", "S", "S", "S", "S", "S", "S", "Cd", "Cd", "Cd", "Cd", "Cd", "Cd", "Cd", "S", "S", "S", "S", "S", "S", "S", "Cd", "Cd", "Cd", "Cd", "Cd", "Cd", "Cd", "S", "S", "S", "S", "S", "S", "S", "Cd", "Cd", "Cd", "Cd", "Cd", "Cd", "Cd", "S", "S", "S", "S", "S", "S", "S", "Cd", "Cd", "Cd", "Cd", "Cd", "Cd", "Cd", "S", "S", "S", "S", "S", "S", "S", "S", "Ta", "Ta", "Ta", "Ta", "Ir", "Ir", "Ir", "Ir", "Ir", "Ir", "Ir", "Ir", "Ir", "Ir", "Ir", "Ir", "Ir", "Ir", "Ir", "Ir", "Ir", "Ir", "Ir", "Ir", "Ir", "Ir", "Ir", "Ir", "Ta", "Ta", "Ta", "Ta", "Ta", "Ta", "Ta", "Ta", "Ir", "Ir", "Ir", "Ir", "Ir", "Ir", "Ir", "Ir", "Ir", "Ir", "Ir", "Ir", "Ta", "Ta", "Ta", "Ta", "Ir", "Ir", "Ir", "Ir", "Ir", "Ir", "Ir", "Ir", "Ir", "Ir", "Ir", "Ir"], "cartesian_positions_angstrom": [[-9.011, 1.666, -15.989], [-3.787, -0.159, -15.974], [-7.947, -3.749, -15.932], [-4.815, 5.234, -15.925], [-3.261, 9.759, -16.015], [-5.881, -1.956, -16.013], [-9.514, 4.368, -16.011], [-6.378, 0.759, -15.996], [-2.754, 7.042, -15.986], [-2.224, 4.339, -15.986], [-4.286, 2.528, -15.99], [-6.903, 3.461, -15.984], [-5.37, 7.926, -15.981], [-7.441, 6.172, -15.976], [-8.494, -1.061, -15.977], [-1.685, 1.628, -15.937], [-2.773, -1.371, -13.859], [-2.242, 8.596, -13.84], [-8.492, 3.169, -13.825], [-5.392, -0.42, -13.815], [-7.964, 0.503, -13.807], [-6.399, 4.965, -13.786], [-6.897, -4.946, -13.758], [-1.162, 3.153, -13.746], [-3.245, 1.318, -13.725], [-1.692, 5.811, -13.793], [-4.292, 6.797, -13.729], [-5.857, 2.251, -13.792], [-7.448, -2.171, -13.726], [-3.786, 4.006, -13.708], [-4.837, -3.159, -13.737], [-0.619, 0.394, -13.705], [-2.598, 7.186, -11.988], [-7.576, 2.014, -11.965], [-2.234, -0.179, -11.964], [-8.446, -5.191, -11.938], [-5.799, 6.396, -11.925], [-5.842, -1.744, -11.882], [-2.383, 3.88, -11.332], [-8.358, -0.714, -11.274], [-4.62, 0.766, -11.276], [-5.314, 3.816, -11.284], [-6.221, -4.288, -11.042], [-2.076, 10.811, -9.04], [-6.219, 3.662, -8.955], [-4.189, 7.288, -8.965], [-8.341, -0.073, -8.89], [-4.229, 0.094, -8.898], [-2.066, 3.673, -8.891], [-6.269, -3.699, -8.694], [-8.414, 2.445, -8.116], [-2.006, -1.196, -8.104], [-6.234, -1.209, -8.04], [-8.412, -4.996, -8.028], [-2.216, 6.128, -8.031], [-6.096, 6.066, -8.013], [-4.168, 2.473, -8.003], [-8.341, -4.816, -5.5], [-2.085, 6.019, -5.5], [-6.256, -1.204, -5.5], [-8.341, 2.408, -5.5], [-2.085, -1.204, -5.5], [-4.17, 2.408, -5.5], [-6.256, 6.019, -5.5], [-6.256, -3.612, -4.666], [-8.341, 0.0, -4.666], [-4.17, 0.0, -4.666], [-6.256, 3.612, -4.666], [0.0, 0.0, -4.666], [-2.085, 3.612, -4.666], [-4.17, 7.223, -4.666], [-6.256, -3.612, -2.112], [-8.341, 0.0, -2.112], [-4.17, 0.0, -2.112], [-6.256, 3.612, -2.112], [0.0, 0.0, -2.112], [-2.085, 3.612, -2.112], [-4.17, 7.223, -2.112], [-8.341, -4.816, -1.277], [-2.085, 6.019, -1.277], [-6.256, -1.204, -1.277], [-8.341, 2.408, -1.277], [-2.085, -1.204, -1.277], [-4.17, 2.408, -1.277], [-6.256, 6.019, -1.277], [-8.341, -4.816, 1.277], [-2.085, 6.019, 1.277], [-6.256, -1.204, 1.277], [-8.341, 2.408, 1.277], [-2.085, -1.204, 1.277], [-4.17, 2.408, 1.277], [-6.256, 6.019, 1.277], [-6.256, -3.612, 2.112], [-8.341, 0.0, 2.112], [-4.17, 0.0, 2.112], [-6.256, 3.612, 2.112], [0.0, 0.0, 2.112], [-2.085, 3.612, 2.112], [-4.17, 7.223, 2.112], [-6.256, -3.612, 4.666], [-8.341, 0.0, 4.666], [-4.17, 0.0, 4.666], [-6.256, 3.612, 4.666], [0.0, 0.0, 4.666], [-2.085, 3.612, 4.666], [-4.17, 7.223, 4.666], [-8.341, -4.816, 5.5], [-2.085, 6.019, 5.5], [-6.256, -1.204, 5.5], [-8.341, 2.408, 5.5], [-2.085, -1.204, 5.5], [-4.17, 2.408, 5.5], [-6.256, 6.019, 5.5], [-8.351, 2.392, 8.027], [-2.038, -1.193, 8.054], [-4.215, 2.407, 8.058], [-8.362, -4.75, 8.062], [-6.258, -1.179, 8.08], [-6.21, 5.949, 8.095], [-1.993, 6.028, 8.107], [-6.209, -3.606, 8.708], [-10.387, 3.662, 8.725], [-4.142, 0.005, 8.756], [-4.12, 7.195, 8.773], [-2.15, 3.629, 8.858], [-8.245, 0.09, 9.108], [-6.282, 3.555, 9.091], [-6.905, 1.912, 11.053], [-9.669, 3.876, 11.292], [-2.36, 2.403, 11.276], [-3.492, 7.824, 11.309], [-4.866, 4.719, 11.295], [-6.108, -3.874, 11.323], [-8.552, -1.427, 11.313], [-3.922, -0.695, 11.32], [-8.356, 2.645, 12.935], [-7.36, -2.71, 13.035], [-3.175, 0.868, 13.034], [-4.221, 6.283, 13.047], [-3.658, 3.584, 13.013], [-6.792, -5.467, 13.026], [-2.632, -1.822, 13.037], [-5.799, 1.717, 13.15], [-2.101, 8.148, 13.19], [-1.613, 5.422, 13.188], [-4.711, -3.691, 13.193], [-1.08, 2.729, 13.19], [-6.267, 4.457, 13.182], [-7.892, -0.05, 13.198], [-0.57, -0.005, 13.192], [-5.281, -0.967, 13.2], [-7.895, 4.146, 15.286], [-2.175, -0.328, 15.305], [-3.211, 5.081, 15.308], [-4.736, 0.572, 15.327], [-6.828, -1.268, 15.354], [-5.782, 5.985, 15.345], [-8.907, -3.047, 15.348], [-6.316, -3.972, 15.35], [-3.716, 7.804, 15.347], [-9.953, 2.374, 15.343], [-7.351, 1.463, 15.346], [-2.671, 2.384, 15.348], [-5.264, 3.25, 15.304], [-4.221, -2.156, 15.332], [-8.389, -5.746, 15.326], [-9.444, -0.328, 15.348], [-2.15, 3.876, 17.615], [-6.318, 0.27, 17.614], [-3.187, 9.3, 17.605], [-7.359, 5.674, 17.613], [-8.921, 1.18, 17.6], [-4.749, 4.767, 17.61], [-7.879, -4.246, 17.602], [-3.711, -0.643, 17.615], [-2.677, 6.578, 17.601], [-6.838, 2.981, 17.592], [-1.628, 1.161, 17.591], [-5.8, -2.445, 17.603], [-8.406, -1.54, 17.626], [-4.226, 2.061, 17.598], [-9.443, 3.88, 17.618], [-5.27, 7.479, 17.604], [-3.19, 0.861, 19.83], [-7.364, -2.748, 19.83], [-4.238, 6.278, 19.83], [-8.408, 2.677, 19.833], [-1.628, 5.377, 19.858], [-5.795, 1.766, 19.861], [-0.595, -0.028, 19.864], [-4.749, -3.66, 19.864], [-3.708, 3.568, 19.867], [-7.879, -0.032, 19.845], [-2.666, -1.839, 19.857], [-6.836, -5.453, 19.867], [-1.106, 2.668, 19.856], [-5.279, -0.943, 19.858], [-2.152, 8.097, 19.848], [-6.315, 4.461, 19.853]]}, "structure_relaxed_in_r2scan": {"lattice_angstrom": [[-2.085, 10.835, 0.0], [-8.341, -7.223, 0.0], [-0.437, -1.988, 38.083]], "species": ["Ta", "Ta", "Ta", "Ta", "Ir", "Ir", "Ir", "Ir", "Ir", "Ir", "Ir", "Ir", "Ir", "Ir", "Ir", "Ir", "Ir", "Ir", "Ir", "Ir", "Ir", "Ir", "Ir", "Ir", "Ir", "Ta", "Ir", "Ta", "Ir", "Ir", "Ta", "Ta", "S", "S", "S", "S", "S", "S", "Cd", "Cd", "Cd", "Cd", "Cd", "S", "S", "S", "S", "S", "S", "S", "Cd", "Cd", "Cd", "Cd", "Cd", "Cd", "Cd", "S", "S", "S", "S", "S", "S", "S", "Cd", "Cd", "Cd", "Cd", "Cd", "Cd", "Cd", "S", "S", "S", "S", "S", "S", "S", "Cd", "Cd", "Cd", "Cd", "Cd", "Cd", "Cd", "S", "S", "S", "S", "S", "S", "S", "Cd", "Cd", "Cd", "Cd", "Cd", "Cd", "Cd", "S", "S", "S", "S", "S", "S", "S", "Cd", "Cd", "Cd", "Cd", "Cd", "Cd", "Cd", "S", "S", "S", "S", "S", "S", "S", "Cd", "Cd", "Cd", "Cd", "Cd", "Cd", "Cd", "S", "S", "S", "S", "S", "S", "S", "S", "Ta", "Ta", "Ta", "Ta", "Ir", "Ir", "Ir", "Ir", "Ir", "Ir", "Ir", "Ir", "Ir", "Ir", "Ir", "Ir", "Ir", "Ir", "Ir", "Ir", "Ir", "Ir", "Ir", "Ir", "Ir", "Ir", "Ir", "Ir", "Ta", "Ta", "Ta", "Ta", "Ta", "Ta", "Ta", "Ta", "Ir", "Ir", "Ir", "Ir", "Ir", "Ir", "Ir", "Ir", "Ir", "Ir", "Ir", "Ir", "Ta", "Ta", "Ta", "Ta", "Ir", "Ir", "Ir", "Ir", "Ir", "Ir", "Ir", "Ir", "Ir", "Ir", "Ir", "Ir"], "cartesian_positions_angstrom": [[-9.009, 1.669, -15.97], [-3.789, -0.155, -15.952], [-7.944, -3.75, -15.921], [-4.807, 5.239, -15.925], [-3.251, 9.761, -16.031], [-5.884, -1.961, -16.007], [-9.51, 4.363, -16.024], [-6.371, 0.762, -16.002], [-2.755, 7.047, -16.0], [-2.22, 4.348, -15.985], [-4.289, 2.542, -16.002], [-6.895, 3.469, -16.004], [-5.363, 7.942, -15.988], [-7.442, 6.18, -15.993], [-8.486, -1.054, -15.982], [-1.69, 1.633, -15.964], [-2.765, -1.358, -13.874], [-2.245, 8.61, -13.824], [-8.48, 3.164, -13.825], [-5.399, -0.429, -13.793], [-7.959, 0.506, -13.825], [-6.383, 4.985, -13.804], [-6.915, -4.963, -13.774], [-1.153, 3.16, -13.756], [-3.255, 1.306, -13.738], [-1.677, 5.824, -13.807], [-4.295, 6.787, -13.715], [-5.879, 2.253, -13.81], [-7.457, -2.182, -13.698], [-3.794, 4.003, -13.724], [-4.827, -3.16, -13.746], [-0.639, 0.411, -13.703], [-2.63, 7.185, -12.013], [-7.589, 2.017, -11.986], [-2.264, -0.157, -11.983], [-8.445, -5.18, -11.955], [-5.795, 6.375, -11.941], [-5.852, -1.802, -11.906], [-2.384, 3.871, -11.342], [-8.362, -0.727, -11.306], [-4.667, 0.732, -11.301], [-5.318, 3.819, -11.303], [-6.201, -4.366, -11.06], [-2.075, 10.804, -9.05], [-6.222, 3.66, -8.946], [-4.185, 7.276, -8.966], [-8.339, -0.078, -8.906], [-4.238, 0.092, -8.908], [-2.062, 3.654, -8.885], [-6.265, -3.714, -8.7], [-8.409, 2.438, -8.128], [-2.009, -1.202, -8.124], [-6.239, -1.225, -8.049], [-8.4, -5.002, -8.034], [-2.202, 6.113, -8.04], [-6.101, 6.063, -8.015], [-4.17, 2.471, -8.007], [-8.341, -4.816, -5.5], [-2.085, 6.019, -5.5], [-6.256, -1.204, -5.5], [-8.341, 2.408, -5.5], [-2.085, -1.204, -5.5], [-4.17, 2.408, -5.5], [-6.256, 6.019, -5.5], [-6.256, -3.612, -4.666], [-8.341, 0.0, -4.666], [-4.17, 0.0, -4.666], [-6.256, 3.612, -4.666], [0.0, 0.0, -4.666], [-2.085, 3.612, -4.666], [-4.17, 7.223, -4.666], [-6.256, -3.612, -2.112], [-8.341, 0.0, -2.112], [-4.17, 0.0, -2.112], [-6.256, 3.612, -2.112], [0.0, 0.0, -2.112], [-2.085, 3.612, -2.112], [-4.17, 7.223, -2.112], [-8.341, -4.816, -1.277], [-2.085, 6.019, -1.277], [-6.256, -1.204, -1.277], [-8.341, 2.408, -1.277], [-2.085, -1.204, -1.277], [-4.17, 2.408, -1.277], [-6.256, 6.019, -1.277], [-8.341, -4.816, 1.277], [-2.085, 6.019, 1.277], [-6.256, -1.204, 1.277], [-8.341, 2.408, 1.277], [-2.085, -1.204, 1.277], [-4.17, 2.408, 1.277], [-6.256, 6.019, 1.277], [-6.256, -3.612, 2.112], [-8.341, 0.0, 2.112], [-4.17, 0.0, 2.112], [-6.256, 3.612, 2.112], [0.0, 0.0, 2.112], [-2.085, 3.612, 2.112], [-4.17, 7.223, 2.112], [-6.256, -3.612, 4.666], [-8.341, 0.0, 4.666], [-4.17, 0.0, 4.666], [-6.256, 3.612, 4.666], [0.0, 0.0, 4.666], [-2.085, 3.612, 4.666], [-4.17, 7.223, 4.666], [-8.341, -4.816, 5.5], [-2.085, 6.019, 5.5], [-6.256, -1.204, 5.5], [-8.341, 2.408, 5.5], [-2.085, -1.204, 5.5], [-4.17, 2.408, 5.5], [-6.256, 6.019, 5.5], [-8.368, 2.414, 8.007], [-2.044, -1.188, 8.045], [-4.208, 2.418, 8.048], [-8.38, -4.728, 8.054], [-6.268, -1.177, 8.073], [-6.214, 5.953, 8.09], [-1.993, 6.053, 8.105], [-6.218, -3.605, 8.732], [-10.398, 3.687, 8.731], [-4.152, 0.014, 8.756], [-4.13, 7.2, 8.81], [-2.16, 3.664, 8.899], [-8.233, 0.131, 9.163], [-6.286, 3.547, 9.103], [-6.901, 1.894, 11.018], [-9.702, 3.887, 11.296], [-2.385, 2.442, 11.289], [-3.491, 7.841, 11.321], [-4.871, 4.712, 11.299], [-6.089, -3.883, 11.332], [-8.553, -1.404, 11.327], [-3.947, -0.715, 11.313], [-8.37, 2.633, 12.908], [-7.376, -2.707, 13.034], [-3.192, 0.856, 13.029], [-4.234, 6.273, 13.041], [-3.652, 3.6, 12.989], [-6.789, -5.48, 12.986], [-2.637, -1.797, 13.002], [-5.817, 1.718, 13.138], [-2.092, 8.151, 13.175], [-1.589, 5.419, 13.192], [-4.715, -3.694, 13.19], [-1.084, 2.733, 13.187], [-6.253, 4.46, 13.183], [-7.876, -0.067, 13.193], [-0.544, -0.005, 13.201], [-5.262, -0.951, 13.201], [-7.875, 4.149, 15.289], [-2.158, -0.324, 15.301], [-3.195, 5.086, 15.308], [-4.725, 0.591, 15.34], [-6.808, -1.274, 15.356], [-5.769, 5.989, 15.355], [-8.892, -3.053, 15.363], [-6.302, -3.976, 15.355], [-3.704, 7.809, 15.352], [-9.946, 2.365, 15.356], [-7.349, 1.455, 15.36], [-2.659, 2.385, 15.35], [-5.255, 3.244, 15.279], [-4.207, -2.16, 15.3], [-8.38, -5.736, 15.296], [-9.434, -0.329, 15.314], [-2.143, 3.875, 17.604], [-6.314, 0.268, 17.603], [-3.18, 9.292, 17.591], [-7.353, 5.67, 17.601], [-8.911, 1.175, 17.593], [-4.746, 4.768, 17.592], [-7.87, -4.253, 17.601], [-3.708, -0.642, 17.588], [-2.667, 6.577, 17.587], [-6.83, 2.976, 17.576], [-1.62, 1.166, 17.579], [-5.79, -2.448, 17.59], [-8.396, -1.541, 17.605], [-4.219, 2.065, 17.591], [-9.436, 3.879, 17.598], [-5.268, 7.479, 17.594], [-3.183, 0.858, 19.808], [-7.354, -2.748, 19.81], [-4.226, 6.279, 19.809], [-8.404, 2.674, 19.807], [-1.625, 5.377, 19.836], [-5.787, 1.77, 19.839], [-0.589, -0.03, 19.839], [-4.743, -3.655, 19.844], [-3.704, 3.566, 19.844], [-7.875, -0.03, 19.833], [-2.664, -1.839, 19.84], [-6.832, -5.454, 19.849], [-1.096, 2.671, 19.845], [-5.271, -0.941, 19.832], [-2.143, 8.098, 19.82], [-6.312, 4.463, 19.836]]}}], "notes_on_the_results": {"notes": ["in cell 1 the two interfaces together are rich in the semiconductor's anions, as the search could choose among a face's endings and add atoms; a real contact with fewer to draw on could have another barrier", "at electron barriers under 0.18 eV the Fermi level is inside r²SCAN's own conduction band, whose electrons may hold the barrier up", "the search could add or remove atoms at the chemical potentials given, as if from a reservoir, and the interface energy includes what that gained; had the two crystals been their only source, with pure elements left over, the same cells would give 1.89 J/m², or less if those elements reacted in turn", "the calculated gap is 0.2 to 0.4 eV narrower than the measured one"]}, "run_times": ["structure search with the learned potential PET-MAD (199 atoms): 1,324 s on 16 vCPUs (AMD EPYC).", "r²SCAN relaxation in our DFT code (199 atoms): 716 s on 16 vCPUs (AMD EPYC).", "r²SCAN single point in our DFT code (199 atoms): 2,009 s on 60 vCPUs (Intel Xeon)."]}